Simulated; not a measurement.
{"formula": "Ni5GeAs2", "space_group": "Immm", "property": "Bader charges", "method": {"name": "r²SCAN, with Bader's analysis of the density", "program": "our DFT code", "known_error": "In our tests on over 100 crystals, our DFT code's and VASP's mean charges of an element differed by 0.01 e in the median, and by about 0.3 e at most, in perchlorates, where our DFT code's match a calculation with all the electrons."}, "notes": ["A Bader charge is not an oxidation state: in a salt it's usually smaller, and in an alloy it also counts how the atoms share the space.", "Our own script averages the atoms' charges, and gives any maximum of the density on a bond between two like atoms of a non-metal or metalloid to those atoms.", "Electrons between the atoms, as in an electride, count as an atom's unless the density has a maximum there."], "structure": {"cell": {"a": 3.6, "b": 4.998, "c": 11.218}, "sites": [["Ni", "2a", 0, 0, 0], ["Ni", "8l", 0, 0.2502, 0.3841], ["Ge", "2d", 0.5, 0, 0.5], ["As", "4i", 0, 0, 0.2093]], "relaxed_in": "r²SCAN", "starting_structure": "a calculated one from the Alexandria database"}, "values": {"mean_charges_e": {"Ni": 0.03, "Ge": 0.11, "As": -0.13}, "mean_basin_volumes_Å3": {"Ni": 10.9, "Ge": 14.7, "As": 15.8}}, "ground_state": {"method": "r²SCAN", "program": "our DFT code", "energy_above_hull_meV_per_atom": 58, "magnetic_order": "none"}, "run_times": {"this_property": ["Our DFT code, r²SCAN single point with Bader charges (8 atoms, 960 k-points): 44 s on 4 vCPUs (AMD EPYC)."]}}